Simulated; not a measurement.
{"property": "core-level binding energies and their shifts (XPS)", "surface": "α-cristobalite SiO₂(101) with 4.9 single silanols per nm²", "species": "tBuNH2 (tert-butylamine), adsorbed whole. No atom of it is within bonding distance of the surface. It donates 1 hydrogen bond and accepts 1 hydrogen bond.", "structure_from": "r²SCAN+rVV10 in our DFT code relaxed it, after a search with a learned potential. It's the lowest structure found in which the adsorbate stays whole, and its reactions, which may lead lower, weren't searched for. In that functional it lies at -0.99 eV from the clean slab and the free adsorbate.", "series": ["Core levels after adsorption of ammonia and the primary amines, RNH2, on α-cristobalite SiO₂(101) with 4.9 single silanols per nm², changing the group R", "Core levels after adsorption of tBuNH2 on hydroxylated crystalline oxides, changing the oxide", "Core levels after adsorption of tBuNH2 on hydroxylated SiO₂, changing its form and face", "Core levels after adsorption of tBuNH2 on the metals, nitrides and oxides that meet in selective deposition, changing the surface"], "slab": "The slab was cut from the bulk crystal, with two sheets of tetrahedra. Its lowest layers are held at the bulk's places, and their cut bonds are capped with H. Its top was annealed with the learned potential PET-MAD-S 1.6, and r²SCAN+rVV10 then chose among several forms. Here its cell has 64 O, 32 Si, 27 H, 4 C and N in all, on 1.63 nm², which makes 0.61 of the added species per nm².", "definition": "A binding energy is the energy that takes one electron out of that atom's core shell, with the other electrons relaxed and the nuclei held, as in the main line of an X-ray photoelectron spectrum (XPS). It counts from the clean face's vacuum level, with the substrate's own lines held where they are on the clean face, as spectra are aligned in practice. A measured spectrum counts from the sample's Fermi level, and so lies several eV lower, so it's the distances between the lines here, the substrate's included, that compare with one. A shift is this line less the other, so that a positive one is a higher binding energy. Its initial-state part is the change in the depth of the shell's Kohn–Sham level without a hole, and its final-state part is the rest, which is negative where the hole is better screened. Satellites, multiplets and vibrations are left out.", "method": "Plane-wave PAW DFT in VASP 6.6.1, in r²SCAN, HSE06 and PBEsol, all on that one structure, with a cutoff of 450 eV, real-space projectors, Gaussian smearing of 0.05 eV, the Γ point, and the Coulomb kernel cut off across the vacuum. The PAW files are O, Si_GW, H, C and N_GW. Each energy is the difference of two self-consistent total energies, with and without the hole (ΔSCF). The hole is spherical and has no spin, and the rest of the core is frozen. The runs have no spin. The electron leaves the slab. Our own classical correction turns the thin slab, with a hole in every cell, into a thick solid with one hole. It treats the hole as a charge in a layered dielectric (after Komsa and Pasquarello, Phys. Rev. Lett. 110, 095505, 2013), whose permittivity is the slab's own answer to a field in r²SCAN. With a hole the bands' fillings are held, with few or no empty bands, so VASP's warnings of too few bands and of their order are expected. The energy is minimised until a step gains under 3 meV, or for at most 16 steps (twice, if those still gain over 30), in PBEsol from the ground state's orbitals, and then in each other functional from the last one's. That aims at the state which grows out of the ground state, though where the hole pulls an empty level down, electrons can drift into it. Charges are Bader's, from critic2, and count the hole's own. They're only a rough guide to a shift, since a hole makes its atom's basin swell, and the border between two atoms of one element moves easily. So a species' gain of Bader electrons overstates what the hole draws from the slab, most of all where its atom is bonded to the surface. A bond here is a distance within about 0.4 Å of the sum of two covalent radii.", "scale": "The calculation gives only differences, so each functional is made to match one measured line of each element, which no shift depends on: N 1s at 405.52 eV in NH3 gas (as given by Jana and Herbert, 2023); C 1s at 290.84 eV in CH4 gas (as given by Wang and Chong, 2025); O 1s at 539.9 eV in H2O gas (as given by Ozaki et al., 2016); Si 2p3/2 at 107.1 eV in SiH4 gas (our estimate from the 107.3 eV that Ozaki et al., 2016 give for Si 2p, which we take for the doublet's centre).", "known_errors": "Our lab check was on OH, water and small molecules on oxides, half of them on TiO₂. r²SCAN missed 14 measured shifts between two lines of one element in one sample by 0.30 eV on average, or 11% of their mean size (HSE06 by 0.31 eV and PBEsol by 0.29 eV), and by 1.1 at most, and had the right sign in 14 of the 14 of 0.2 eV or more. It missed 4 distances between lines of unlike elements by 0.34 eV on average, or 0.16% (HSE06 by 0.26 eV and PBEsol by 0.53 eV), and by 0.5 at most. That met our own marks. It had no case like this one, with such a species on this sort of substrate, so these values' errors may be larger. On the molecules by which we chose the PAW files, r²SCAN's shifts differed on average from those of all-electron PySCF, whose whole core relaxes, by 0.04 eV for N (1%; 8 molecules; 0.02 eV in the final-state part alone), 0.05 eV for C (1%; 10 molecules; 0.03 eV in the final-state part alone), 0.03 eV for O (2%; 8 molecules; 0.05 eV in the final-state part alone) and 0.18 eV for Si (7%; 6 molecules; 0.11 eV in the final-state part alone). In tests on a few insulators and semiconductors, a line moved by 0.03 eV on average and 0.16 at most with the holes twice as far apart, at the same coverage (21 holes, in PBEsol); by 0.03 eV on average and 0.10 at most with a thicker slab (9 holes, in PBEsol); by 0.01 eV on average and 0.08 at most with a finer k-mesh (15 holes, in PBEsol); by 0.03 eV on average and 0.13 at most with a cutoff of 600 eV and exact projectors (9 holes, in r²SCAN). Between our thin slabs of one compound, the distance of the substrate's own lines from each other varies by up to about 0.4 eV (0.7 in SrTiO₃). No shift of a surface species from a free molecule was checked against measurements, and such a one also has the error of the face's vacuum level. The lines are for this coverage, and include the field of the species in the other cells. In three PBEsol tests outside metals, a quarter of the coverage moved a line by 0.14 to 0.37 eV, or 14 to 27% of the species' change to the vacuum level. A line also depends on its structure: bonds 0.02 Å shorter moved one molecule's Hf 4f by 0.22 eV.", "substrate": {"about": "Its own lines are of a hole on one atom near the clean slab's middle, which is only 4 Å under its outermost atoms, moved by their initial-state shifts to the mean of that element's atoms there.", "binding_energy_eV": {"Si 2p3/2": {"r²SCAN": 108.64, "HSE06": 108.69, "PBEsol": 108.4}, "O 1s": {"r²SCAN": 537.97, "HSE06": 537.95, "PBEsol": 537.94}}, "electronic_permittivity_in_the_slab's_middle_in_r²SCAN": 2.2, "change_of_the_vacuum_level_from_the_clean_face's_in_r²SCAN_eV": -0.45}, "lines": [{"line": "N 1s", "atom": "N1", "which_is": "N in tBuNH2 (which has no bond to the surface), bonded to 2 H and C", "atoms_like_it_with_itself": 1, "bond_lengths_ang": {"H": [1.02, 1.02], "C": [1.49]}, "hydrogen_bonds": ["accepted from O, 1.53 Å from the H", "donated to O, 2.21 Å from the H"], "height_over_the_clean_face's_outermost_heavy_atom_ang": 1.5, "binding_energy_eV": {"r²SCAN": 405.0, "HSE06": 405.02, "PBEsol": 405.02}, "shifts": [{"from": "free tBuNH2's N bonded to 2 H and C", "eV": {"r²SCAN": 0.48, "HSE06": 0.48, "PBEsol": 0.45}, "initial-state_part_in_r²SCAN_eV": 1.43, "final-state_part_in_r²SCAN_eV": -0.95}], "in_r²SCAN": {"bader_charge_without_and_with_the_hole_e": [-1.16, -1.23], "species'_gain_of_bader_electrons_with_the_hole": 0.13, "correction_for_the_hole's_images_already_included_eV": 2.25}}, {"line": "C 1s", "atom": "C2", "which_is": "C in tBuNH2 (which has no bond to the surface), bonded to N and 3 C", "atoms_like_it_with_itself": 1, "bond_lengths_ang": {"N": [1.49], "C": [1.52, 1.52, 1.53]}, "height_over_the_clean_face's_outermost_heavy_atom_ang": 2.3, "binding_energy_eV": {"r²SCAN": 291.64, "HSE06": 291.71, "PBEsol": 291.73}, "shifts": [{"from": "free tBuNH2's C bonded to N and 3 C", "eV": {"r²SCAN": 0.16, "HSE06": 0.16, "PBEsol": 0.12}, "initial-state_part_in_r²SCAN_eV": 0.82, "final-state_part_in_r²SCAN_eV": -0.66}], "in_r²SCAN": {"bader_charge_without_and_with_the_hole_e": [0.39, -0.73], "species'_gain_of_bader_electrons_with_the_hole": 0.07, "correction_for_the_hole's_images_already_included_eV": 2.31}}, {"line": "C 1s", "atom": "C3", "which_is": "C in tBuNH2 (which has no bond to the surface), bonded to 3 H and C", "atoms_like_it_with_itself": 3, "bond_lengths_ang": {"H": [1.09, 1.09, 1.09], "C": [1.53]}, "height_over_the_clean_face's_outermost_heavy_atom_ang": 3.3, "binding_energy_eV": {"r²SCAN": 290.41, "HSE06": 290.43, "PBEsol": 290.42}, "shifts": [{"from": "free tBuNH2's C bonded to 3 H and C", "eV": {"r²SCAN": 0.06, "HSE06": 0.06, "PBEsol": 0.03}, "initial-state_part_in_r²SCAN_eV": 0.63, "final-state_part_in_r²SCAN_eV": -0.57}], "in_r²SCAN": {"bader_charge_without_and_with_the_hole_e": [0.02, -1.08], "species'_gain_of_bader_electrons_with_the_hole": 0.06, "range_of_the_like_atoms'_initial-state_shifts_from_this_one_eV": [-0.16, 0.02], "correction_for_the_hole's_images_already_included_eV": 2.39}}], "agreement_of_the_functionals": {"shifts_whose_sign_they_agree_on": 2, "shifts_whose_sign_they_disagree_on": 0, "other_shifts_within_0.1_eV_of_zero_in_one_or_more": 1, "their_mean_span": "0.04 eV, or 16% of the shifts' mean size"}, "structure": {"about": "In Å, with z along the outward normal. The atoms with lines are numbered, and the rest of the species and the slab's nearest atoms follow.", "cell_ang": [[12.857, 0.0, 0.0], [-2.052, 12.692, 0.0], [0.0, 0.0, 23.0]], "atoms": ["N1 0.00 0.00 0.00", "C2 0.89 0.88 0.80", "C3 1.71 0.05 1.79", "C 0.00 1.88 1.54", "C 1.82 1.61 -0.17", "H -0.57 2.48 0.84", "H -0.70 1.36 2.20", "H 0.61 2.55 2.15", "H 2.45 2.31 0.37", "H 2.48 0.90 -0.68", "H 1.25 2.16 -0.91", "H 1.05 -0.48 2.49", "H 2.38 0.68 2.37", "H 2.31 -0.69 1.26", "H 0.57 -0.66 -0.53", "H -0.56 -0.57 0.63", "H -0.96 0.76 -0.91", "O 2.19 -1.85 -1.45", "O -0.14 3.00 -2.83", "O -1.71 1.23 -1.50", "O 3.61 -0.16 -2.86", "H -1.77 -1.23 -1.74", "H 2.05 -2.80 -1.42", "O 1.02 -0.34 -3.27", "O -1.47 -2.14 -1.83", "O 2.38 3.19 -3.53", "Si 2.36 -1.18 -2.92", "Si -1.40 1.97 -2.89", "Si 0.91 3.79 -3.78", "O 4.16 4.26 -1.85"]}, "run_times": ["the ground state of a slab in VASP, in PBEsol and then r²SCAN and then HSE06, with its answer to a field (128 atoms): 1,354 s on 16 vCPUs (AMD EPYC).", "a core hole of a slab in VASP, in PBEsol and then r²SCAN and then HSE06, 3 runs (128 atoms): 624 to 914 s each on 16 vCPUs (AMD EPYC, Intel Xeon)."]}